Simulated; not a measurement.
{"formula": "MnSeO4", "space_group": "Pnma", "property": "electronic permittivity and Born charges", "method": {"name": "HSE06 perturbation theory, with the ions held, on the structure from r²SCAN+U (U = 1.7 eV on Mn), in its magnetic order", "program": "dft", "known_error": "In our tests of HSE06 on 15 magnetic insulators, beside four in which it gave no value or didn't finish, the electronic permittivity was typically 6% from the measured one, and no crystal's mean error was much over 10%, except in two compounds of Eu, whose values were 20 and 51% too high."}, "notes": ["The indices and the reflectance, at normal incidence, hold well below the gap and above the vibrations, and the polarisability is by Clausius and Mossotti's relation. A single permittivity is a mean over directions, and the single index and the reflectance follow from the mean electronic permittivity. The principal indices are listed lowest first, and the birefringence is their spread.", "Tensors have x along a and y in the plane of a and b, and a Born tensor is that of the atom at its site's listed position, with a row for each direction of the field. An element's sites are numbered in the structure's order.", "The structure's stability wasn't tested in HSE06.", "The remaining notes are on the crystal's structure and ground state.", "In our tests on oxides of divalent Mn or Ni, the gap in r²SCAN with a U was mostly too narrow, by up to 1.8 eV.", "r²SCAN+U can choose the wrong magnetic order, or give one to a crystal that really has none."], "values": {"electronic_permittivity": 3.05, "refractive_index": 1.75, "principal_refractive_indices": [1.732, 1.751, 1.758], "birefringence": 0.025, "reflectance_below_the_gap": 0.074, "electronic_polarisability_Å3_per_formula_unit": 7.89, "electronic_permittivity_tensor": [[3.09, 0, 0], [0, 3.0, 0], [0, 0, 3.07]], "born_charges_e": [{"site": "Mn", "mean": 2.62, "tensor": [[2.7, -0.32, 0.22], [0.23, 2.57, 0.31], [0.07, -0.36, 2.6]]}, {"site": "Se", "mean": 3.58, "tensor": [[3.71, 0, -0.23], [0, 3.35, 0], [0.26, 0, 3.68]]}, {"site": "O1", "mean": -1.6, "tensor": [[-1.28, 0, 0.61], [0, -1.34, 0], [0.62, 0, -2.17]]}, {"site": "O2", "mean": -1.69, "tensor": [[-2.62, 0, 0.1], [0, -1.49, 0], [-0.21, 0, -0.96]]}, {"site": "O3", "mean": -1.46, "tensor": [[-1.26, -0.3, -0.35], [-0.37, -1.54, -0.55], [-0.41, -0.47, -1.58]]}]}, "structure": {"cell": {"a": 9.292, "b": 7.007, "c": 4.998}, "sites": [["Mn", "4a", 0, 0, 0], ["Se", "4c", 0.181, 0.25, 0.4815], ["O", "4c", 0.1236, 0.25, 0.7954], ["O", "4c", 0.3603, 0.25, 0.4575], ["O", "8d", 0.1263, 0.0541, 0.3363]], "relaxed_in": "r²SCAN+U (U = 1.7 eV on Mn)", "starting_structure": "a measured one from the Crystallography Open Database"}, "ground_state": {"method": "r²SCAN+U", "program": "dft", "energy_above_hull_meV_per_atom": 61, "magnetic_order": "antiferromagnetic"}, "run_times": {"this_property": ["HSE06 single point (24 atoms, 18 k-points, spin-polarised): 48 s on 16 vCPUs (AMD EPYC).", "HSE06 DFPT permittivity and Born charges with their ground state (24 atoms, 18 k-points, spin-polarised): 15 min on 32 vCPUs (AMD EPYC).", "Together these used 8.4 vCPU-hours."]}}